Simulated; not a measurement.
{"formula": "Rb2TcBr4Cl2", "space_group": "I4/mmm", "property": "Bader charges", "method": {"name": "r²SCAN+rVV10, with Bader's analysis of the density", "program": "our DFT code", "known_error": "In our tests on over 100 crystals, our DFT code's and VASP's mean charges of an element differed by 0.01 e in the median, and by about 0.3 e at most, in perchlorates, where our DFT code's match a calculation with all the electrons."}, "notes": ["A Bader charge is not an oxidation state: in a salt it's usually smaller, and in an alloy it also counts how the atoms share the space.", "Our own script averages the atoms' charges, and gives any maximum of the density on a bond between two like atoms of a non-metal or metalloid to those atoms.", "The remaining notes are on the crystal's structure and ground state.", "Without a U, the gap in r²SCAN+rVV10 of a compound with moments on an open d shell can be several times too narrow.", "r²SCAN+rVV10 can choose the wrong magnetic order, or give one to a crystal that really has none."], "structure": {"cell": {"a": 7.281, "c": 10.128}, "sites": [["Rb", "4d", 0, 0.5, 0.25], ["Tc", "2a", 0, 0, 0], ["Br", "8h", 0.2447, 0.2447, 0], ["Cl", "4e", 0, 0, 0.2331]], "relaxed_in": "r²SCAN+rVV10", "starting_structure": "a calculated one, made by putting other elements into a structure from the Materials Project or the Crystallography Open Database and relaxing it with the learned potential PET-OMat"}, "values": {"mean_charges_e": {"Rb": 0.87, "Tc": 1.53, "Br": -0.52, "Cl": -0.59}, "mean_basin_volumes_Å3": {"Rb": 27.6, "Tc": 13.2, "Br": 34.8, "Cl": 30.3}}, "ground_state": {"method": "r²SCAN+rVV10", "program": "our DFT code", "energy_above_hull_meV_per_atom": 4, "magnetic_order": "antiferromagnetic"}, "run_times": {"this_property": ["Our DFT code, r²SCAN+rVV10 single point with Bader charges (18 atoms, 72 k-points, spin-polarised): 42 s on 16 vCPUs (Intel Xeon)."]}}